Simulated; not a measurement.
{"formula": "TlPbSeCl", "space_group": "R3m", "property": "refractive index and optical absorption", "method": {"name": "r²SCAN+rVV10 by independent particles, moved to HSE06's gap, without excitons, local fields, phonons or spin–orbit coupling", "program": "dft", "known_error": "In our tests on 54 crystals with direct gaps over 1.2 eV, it missed the refractive index measured below the gap by 3% on average, while Abbe numbers were about a quarter too high, and absorption near the edge was often only half the measured."}, "notes": ["If p, d or f levels of Tl and Pb form a band edge, spin–orbit coupling mixes them, which can shrink the spread between polarisations.", "The onsets share the error of HSE06's gap. In our tests on ten halides of Tl or Pb, HSE06 without spin–orbit coupling missed the measured gap by 0.3 eV on average, either way.", "In our tests on five halides of Tl or Pb, HSE06's gap with the coupling was 0.4 to 1.0 eV narrower than the measured one.", "The remaining notes are on the crystal's structure and ground state.", "The ground state's two gaps alone don't show whether spin–orbit coupling has inverted the bands.", "Without spin–orbit coupling, the gap in r²SCAN+rVV10 of a compound of Pb, Bi or Po can be far wider than the real one, as it is in PbTe and Bi₂Te₃.", "With spin–orbit coupling a gap in r²SCAN+rVV10 is usually too narrow, unless the bands are inverted, so it needn't be nearer the real one than the gap without."], "caution": "Some of these results are doubtful; see the notes after them.", "structure": {"cell": {"a": 4.296, "c": 23.028}, "sites": [["Tl", "3a", 0, 0, 0], ["Pb", "3a", 0, 0, 0.1754], ["Se", "3a", 0, 0, 0.5779], ["Cl", "3a", 0, 0, 0.7604]], "relaxed_in": "r²SCAN+rVV10", "starting_structure": "a calculated one from the Alexandria database"}, "values": {"refractive_index_at_long_wavelengths": 2.76, "electronic_permittivity": 7.62, "refractive_index_at_589_nm": 3.12, "birefringence_at_long_wavelengths": 0.039, "birefringence_at_589_nm": 0.0, "abbe_number": null, "onset_of_direct_absorption_at_1_per_μm_eV": 1.77, "onset_above_band_gap_eV": 0.34, "onset_of_direct_absorption_at_10_per_μm_eV": 2.78, "direct_absorption_at_589_nm_per_μm": 1.5, "efficiency_of_an_ideal_solar_cell_0.5_μm_thick_by_direct_absorption_percent": 23.4}, "ground_state": {"method": "r²SCAN+rVV10", "program": "dft", "energy_above_hull_meV_per_atom": 55, "magnetic_order": "none"}, "notes_on_the_results": {"notes": ["Every transition is moved up by 0.22 eV, which makes the least direct gap 1.42 eV, as in HSE06. That is also its band gap.", "The transition across r²SCAN+rVV10's least direct gap, at Γ, is allowed: its Kane energy 2|p|²/m is 1.40 eV, as a mean over polarisations (0.00 across c and 4.2 along c).", "Direct absorption that is under 1 per μm, but can still matter in a thick piece, begins at the least direct gap of 1.42 eV.", "Some polarisation reaches 1 per μm at 1.47 eV, and at 2.13 eV all of them do, a spread of 0.67 eV. By axis, it is first reached at 2.13 eV across c and 1.47 eV along c.", "Up to 8 eV, the mean ε₂, smoothed by 0.1 eV, has peaks of 16 at 4.1 eV and 17 at 4.8 eV.", "Light of 589 nm lies above the direct gap, so the index there is the real part of a complex one, which we haven't tested and which can change fast with the wavelength. The index rises by 0.3142 from 656 to 486 nm, for an Abbe number of 6.8, which doesn't count, since the crystal absorbs at or near those wavelengths.", "Sunlight (AM1.5G) offers 31.9 mA/cm² above the band gap of 1.42 eV, of which a film 500 nm thick on a mirror, with no reflection at its front, absorbs 22.8. With only the radiative loss of a perfect absorber with that gap, a film's efficiency would be 23.4%.", "Spin–orbit coupling, which is left out, narrows the least direct gap by 0.37 eV, and may move the onsets by as much. The absorption at 589 nm could then be much stronger. A solar cell's efficiency could be far from this one."]}, "run_times": {"this_property": ["HSE06 single point with band energies (4 atoms, 196 k-points, bands at 1 k-point): 26 s on 16 vCPUs (Intel Xeon).", "r²SCAN+rVV10 single point with independent-particle optics (4 atoms, 196 k-points, 48 bands, k·p interpolation between the k-points): 13 s on 4 vCPUs (Intel Xeon).", "r²SCAN+rVV10 single point with independent-particle optics (4 atoms, 196 k-points, 1 k-point for the optics, 8 empty bands): 10 s on 4 vCPUs (Intel Xeon).", "Together these used 8.5 vCPU-minutes."]}}